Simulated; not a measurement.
{"formula": "Rb6(AsF6)F6", "space_group": "R-3", "property": "electric field gradients and quadrupole couplings", "method": {"name": "r²SCAN", "program": "dft", "known_error": "In our tests on 74 crystals, none a known magnet or with a U, 83 quadrupole couplings lay typically 10% from the measured ones, but small ones can be far off, and in four salts with nearly degenerate d orbitals Fe's Mössbauer splittings were mostly 1.6 to 3 times too large."}, "notes": ["The gradients are for atoms at rest. Vzz is the tensor's principal value of largest size. A coupling is the size of eQVzz/h, for the isotope's tabulated quadrupole moment Q (Stone, IAEA, INDC(NDS)-0833, 2021). A site's number counts its element's sites in the structure's order.", "The gradients are those of the magnetic state, whose order, uneven filling of the orbitals or slight distortion can give a site a gradient or an asymmetry that the structure's symmetry forbids. Where it makes a site's atoms differ, the largest is given. An NQR line leaves out the hyperfine field of that order, which would split it.", "The remaining notes are on the crystal's structure and ground state.", "r²SCAN can give a metal moments that are too large, or that the real one lacks, and can choose the wrong order."], "caution": "Some of these results are doubtful; see the notes after them.", "structure": {"cell": {"a": 10.688, "c": 13.892}, "sites": [["Rb", "18f", 0.0081, 0.2636, 0.7536], ["As", "3a", 0, 0, 0], ["F", "18f", 0.0071, 0.2547, 0.2572], ["F", "18f", 0.0728, 0.1536, 0.0721]], "relaxed_in": "r²SCAN", "starting_structure": "a calculated one from the Alexandria database"}, "values": {"sites": {"Rb": {"Vzz_1e21_V_per_m2": 2.36, "asymmetry": 0.12, "isotope": "87Rb", "quadrupole_coupling_size_MHz": 7.61, "highest_NQR_line_MHz": 3.82}, "As": {"Vzz_1e21_V_per_m2": 0.2, "asymmetry": 0.0, "Vzz_axis": "along c", "isotope": "75As", "quadrupole_coupling_size_MHz": 1.48, "highest_NQR_line_MHz": 0.739}, "F1": {"Vzz_1e21_V_per_m2": 7.51, "asymmetry": 0.08}, "F2": {"Vzz_1e21_V_per_m2": 19.3, "asymmetry": 0.02}}}, "ground_state": {"method": "r²SCAN", "program": "dft", "energy_above_hull_meV_per_atom": 73, "magnetic_order": "ferromagnetic", "kind_of_order_is_decided_in_this_method": false}, "notes_on_the_results": {"notes": ["By Löwdin's projections, As's p orbital along the axis of Vzz holds 0.56 electrons, and the two across it 0.57 each on average. These counts move charge from anions to cations, so they compare only between sites with like neighbours, and to about 0.03 electron. In our tests an imbalance of under 0.2 electron followed the gradient poorly.", "At Rb, F1 and F2, a coarser mesh of k-points may change the gradient by up to a quarter, or by 0.04 × 10²¹ V/m² where it is small.", "The remaining notes are on the crystal's structure and ground state.", "The magnetic order is undecided, since the lowest states are too close to rank with confidence.", "The ground state's Fermi level lies about 0.1 eV below a gap of about 4.8 eV, with 1 hole between them for every 19 atoms. The crystal's carriers and moments are those of holes in its anions' p bands. A functional without exact exchange spreads such holes too far, and so can a hybrid on the same symmetric structure. A real crystal would probably trap them, on single anions or in bonds between two, and not be a magnetic metal."]}, "run_times": {"this_property": ["r²SCAN single point with electric field gradients, 2 runs (19 atoms, spin-polarised): 68 s (200 k-points) and 79 s (432 k-points) on 16 vCPUs (Intel Xeon).", "r²SCAN single point (19 atoms, 200 k-points, spin-polarised): 58 s on 16 vCPUs (Intel Xeon).", "Together these used 55 vCPU-minutes."]}}